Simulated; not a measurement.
{"material": "amorphous SiO₂/largely crystalline HfO₂ with an oxide layer of 75% Tl and 25% Sc", "family": "dipole layers between amorphous silica and largely crystalline hafnia", "design": {"dopant": "Sc", "codopant": "Tl", "share": 75}, "added_cations_1e14_per_cm2": {"Sc": 1.81, "Tl": 5.44}, "method": "Learned potentials made this structure. NEP89 quenched the two films, and PET-MAD relaxed them, and then, with every mass set to 25 u, melted the middle of the stack at 5000 K, held it at 3200 K for 4.5 ps, cooled it to 1400 K in 9 ps and then to 100 K, and relaxed it. r²SCAN at 500 eV (PAW, Γ point, dipole correction) then relaxed it for up to 12 steps, towards 0.12 eV/Å. Atoms tagged 0 stayed where the potentials put them, and those tagged 2 moved as one body. The undoped stacks' and crystalline oxides' values were calculated beforehand in the DFT code, with the same PAW files. A threshold shift is the vacuum step of a blank, which is the same stack with a layer of HfO₂, less this stack's.", "check_against_measurements": "This method missed its check: for six elements, differences between mean shifts were 0.32 V off, where 0.25 was allowed and predicting no change gives 0.44. That supports a large change's direction, and not its size. The other quantities are unchecked. Measured with Sc alone, in other stacks: −0.05 V for a whole film of its oxide, with fixed charge taken out (Adachi et al., ECS Transactions 11(4), 157, 2007). No measured shift was compared for Tl.", "limits": "There is no silicon channel, gate metal or fixed charge, and the layer was put at the interface by hand. The potentials have no explicit long-range electrostatics. PET-MAD's energies favour large dipoles more than r²SCAN's do, so it probably exaggerates differences between layers. The slab's free faces can set its gap. The melt's height is fixed by an assumed volume for each oxide, which the added thickness mostly repeats.", "note": "This is one small glass. Its step scatters from glass to glass by 0.6 to 1.2 V, depending on the layer, so only the mean of many is a prediction. A state's shares are as the DFT code divides it among the atoms, and another division would give other shares.", "zero_of_the_shifts": "The blank only adds HfO₂ to HfO₂, which should shift nothing, yet its vacuum step lies 0.26 ± 0.05 V from that of the stack with no layer, for an unknown cause. So the zero of these shifts is unsure by about that much, and those from the blank were mostly more negative than the measured ones.", "threshold_shift_of_all_cells_V": {"mean": -1.043, "standard_error": 0.072, "cells": 125, "mean_from_the_stack_with_no_layer": -0.776}, "r2SCAN": {"vacuum_step_hafnia_less_silica_eV": -0.994, "slab_gap_eV": 3.78, "highest_filled_state_shares": {"O": 0.61, "Si": 0.02, "Hf": 0.02, "Tl": 0.34, "Sc": 0.01}, "lowest_empty_state_shares": {"O": 0.44, "Si": 0.01, "Hf": 0.41, "Tl": 0.11, "Sc": 0.03}, "threshold_shift_V": -0.646, "largest_force_left_eV_per_angstrom": 0.372, "dopants": {"Sc": {"effective_coordination_number": 5.52, "oxygen_bond_angstrom": 2.114, "share_of_its_oxygens_on_Si": 0.44, "share_of_its_oxygens_on_Hf": 0.78}, "Tl": {"effective_coordination_number": 3.59, "oxygen_bond_angstrom": 2.661, "share_of_its_oxygens_on_Si": 0.6, "share_of_its_oxygens_on_Hf": 0.45}}, "Si_O_Si_bridges": 42, "oxygens_on_one_Si": 13, "O_O_bonds": 0}, "HSE06_on_that_structure": {"vacuum_step_hafnia_less_silica_eV": -1.11, "slab_gap_eV": 4.451}, "structure_from_the_learned_potentials": {"cell_angstrom": [10.5, 10.5, 29.0], "elements": "O O Si O Si O Si O O O O Si O Si O O Si O O O O O O Si O O O O Si O O O Si Si Si O O Si O O Si O Si O O Si Si O O Si O Si Si O Si Si O O O O O O O O O O O Si O O Si Si O O Hf Hf O O O Hf Hf O O O O Hf Hf O Hf O Hf Hf O O O O O O O Hf Hf O O O O O O O O O Hf Hf O O O Hf Hf O O Hf O Hf O O O O Hf O Hf Hf O Hf Hf O O O O O Hf O Hf O O O O Tl Sc Tl O O O Sc Tl Tl O O Tl Tl", "tags": "00001100111011010101000000110000100001011011001110101111010001100100101011122122111212212221211121221111211112211212122221222111222112221212122111111111111111", "positions_angstrom": [[2.664, 7.051, 7.491], [5.564, 3.476, 7.963], [6.219, 0.589, 6.993], [2.446, 10.055, 8.903], [5.523, 2.709, 11.479], [10.048, 7.276, 12.185], [6.163, 3.412, 6.462], [1.375, 8.033, 5.458], [5.819, 9.652, 13.538], [9.199, 4.364, 11.333], [1.224, 0.308, 16.621], [8.824, 4.387, 7.28], [6.611, 3.916, 11.886], [6.724, 8.818, 14.574], [7.292, 1.156, 8.105], [0.94, 5.595, 10.787], [5.41, 6.345, 5.969], [4.031, 7.06, 9.849], [6.736, 7.254, 5.659], [0.143, 10.354, 10.027], [0.376, 8.959, 7.71], [8.032, 5.595, 7.96], [9.531, 3.603, 8.52], [0.558, 3.048, 8.542], [3.46, 4.846, 8.541], [6.916, 9.828, 6.258], [4.989, 2.009, 12.772], [7.424, 3.456, 9.582], [0.179, 8.973, 6.111], [4.008, 6.889, 5.274], [3.392, 2.081, 8.563], [5.607, 4.732, 5.645], [0.334, 4.148, 11.31], [7.649, 8.38, 6.45], [3.836, 6.4, 8.418], [9.908, 4.815, 6.14], [5.872, 1.86, 5.996], [9.313, 8.496, 13.007], [5.21, 6.528, 7.567], [1.279, 8.099, 10.183], [9.636, 0.337, 11.201], [7.77, 8.082, 8.06], [7.672, 4.505, 10.787], [9.57, 7.078, 9.572], [9.162, 8.438, 5.812], [3.307, 0.58, 7.94], [8.103, 6.782, 9.01], [8.866, 9.544, 11.837], [10.323, 1.131, 12.387], [0.934, 4.253, 6.034], [0.948, 3.745, 12.709], [4.21, 3.451, 8.826], [7.38, 1.834, 9.566], [7.336, 6.062, 10.307], [1.019, 9.337, 9.154], [0.537, 0.247, 18.267], [0.987, 2.714, 5.412], [4.46, 3.493, 10.465], [1.383, 4.032, 7.563], [1.86, 5.415, 5.401], [4.829, 0.07, 7.689], [0.893, 3.1, 10.125], [8.615, 1.269, 10.385], [2.594, 0.757, 6.485], [7.766, 3.491, 6.481], [6.062, 1.519, 10.463], [0.278, 0.039, 5.605], [2.464, 6.873, 5.871], [7.961, 8.058, 13.774], [0.528, 1.597, 7.794], [0.195, 7.025, 10.719], [1.073, 1.298, 6.264], [7.296, 5.255, 18.406], [4.976, 6.915, 20.137], [4.251, 7.115, 16.368], [2.463, 8.722, 23.305], [0.993, 8.725, 21.911], [4.927, 3.551, 20.03], [8.964, 8.734, 21.704], [2.465, 1.72, 23.304], [9.045, 8.759, 19.389], [10.486, 9.231, 17.998], [10.254, 0.079, 19.978], [1.317, 10.474, 23.725], [10.12, 4.82, 17.933], [2.464, 5.218, 23.302], [10.381, 3.472, 22.189], [2.499, 7.929, 16.042], [7.718, 5.224, 23.289], [3.762, 6.971, 23.675], [5.127, 6.973, 22.199], [3.596, 1.91, 19.649], [3.761, 10.472, 23.68], [5.832, 7.645, 15.296], [4.528, 0.047, 19.937], [10.185, 3.388, 20.096], [8.964, 1.723, 21.707], [10.412, 8.999, 14.074], [0.996, 5.221, 21.906], [5.125, 10.473, 22.201], [3.501, 5.43, 19.616], [7.713, 8.388, 17.995], [7.631, 10.288, 19.585], [7.677, 3.294, 19.842], [3.71, 8.727, 21.719], [3.713, 5.6, 15.116], [9.68, 6.918, 19.995], [7.092, 1.592, 17.974], [2.525, 7.149, 19.368], [6.239, 8.724, 21.905], [5.128, 3.472, 22.198], [0.782, 3.324, 18.29], [1.996, 0.962, 18.789], [6.242, 1.721, 21.912], [2.055, 3.333, 16.747], [10.383, 6.973, 22.187], [3.944, 8.514, 19.598], [9.014, 6.976, 23.657], [6.571, 10.471, 23.723], [7.716, 8.724, 23.29], [8.967, 5.225, 21.704], [1.437, 9.364, 15.286], [1.317, 3.473, 23.725], [9.013, 10.476, 23.667], [3.713, 1.72, 21.718], [10.057, 1.612, 18.031], [6.272, 3.452, 18.305], [6.003, 3.897, 16.374], [7.719, 1.722, 23.295], [10.379, 10.476, 22.192], [3.762, 3.468, 23.674], [6.501, 10.05, 17.546], [8.589, 1.547, 19.576], [6.242, 5.224, 21.904], [6.572, 3.476, 23.72], [1.32, 6.97, 23.72], [4.877, 8.558, 17.851], [9.012, 3.474, 23.66], [8.897, 5.037, 19.551], [3.713, 5.219, 21.718], [4.062, 3.951, 16.129], [0.995, 1.724, 21.91], [6.573, 6.975, 23.718], [4.181, 5.485, 17.726], [2.82, 10.372, 14.425], [2.212, 1.501, 12.062], [4.725, 0.659, 14.285], [8.192, 6.39, 16.406], [7.326, 9.805, 15.731], [4.32, 2.426, 17.855], [3.756, 2.321, 15.062], [3.106, 1.231, 16.577], [1.08, 5.228, 14.803], [3.65, 5.751, 11.846], [4.861, 0.224, 16.35], [2.357, 3.709, 19.538], [9.234, 2.22, 14.175], [5.07, 9.132, 10.775]]}, "structure_after_r2SCAN": {"cell_angstrom": [10.5, 10.5, 29.0], "elements": "O O Si O Si O Si O O O O Si O Si O O Si O O O O O O Si O O O O Si O O O Si Si Si O O Si O O Si O Si O O Si Si O O Si O Si Si O Si Si O O O O O O O O O O O Si O O Si Si O O Hf Hf O O O Hf Hf O O O O Hf Hf O Hf O Hf Hf O O O O O O O Hf Hf O O O O O O O O O Hf Hf O O O Hf Hf O O Hf O Hf O O O O Hf O Hf Hf O Hf Hf O O O O O Hf O Hf O O O O Tl Sc Tl O O O Sc Tl Tl O O Tl Tl", "tags": "00001100111011010101000000110000100001011011001110101111010001100100101011122122111212212221211121221111211112211212122221222111222112221212122111111111111111", "positions_angstrom": [[2.664, 7.051, 7.491], [5.564, 3.476, 7.963], [6.219, 0.589, 6.993], [2.446, 10.055, 8.903], [5.57, 2.714, 11.479], [9.741, 7.365, 12.017], [6.163, 3.412, 6.462], [1.375, 8.033, 5.458], [5.014, 9.39, 13.048], [9.182, 4.41, 11.274], [0.529, 0.669, 16.128], [8.824, 4.387, 7.28], [6.612, 3.972, 11.866], [6.107, 8.795, 14.099], [7.292, 1.156, 8.105], [0.935, 5.658, 10.962], [5.41, 6.345, 5.969], [4.019, 7.093, 9.828], [6.736, 7.254, 5.659], [0.09, 10.347, 9.963], [0.376, 8.959, 7.71], [8.032, 5.595, 7.96], [9.531, 3.603, 8.52], [0.558, 3.048, 8.542], [3.46, 4.846, 8.541], [6.916, 9.828, 6.258], [5.147, 1.987, 12.796], [7.392, 3.528, 9.541], [0.179, 8.973, 6.111], [4.008, 6.889, 5.274], [3.392, 2.081, 8.563], [5.607, 4.732, 5.645], [0.311, 4.174, 11.32], [7.649, 8.38, 6.45], [3.836, 6.4, 8.418], [9.908, 4.815, 6.14], [5.872, 1.86, 5.996], [8.899, 8.555, 12.775], [5.21, 6.528, 7.567], [1.24, 8.117, 10.209], [9.597, 0.374, 11.119], [7.77, 8.082, 8.06], [7.655, 4.558, 10.756], [9.652, 6.962, 9.435], [9.162, 8.438, 5.812], [3.307, 0.58, 7.94], [8.13, 6.785, 8.986], [8.611, 9.661, 11.615], [10.336, 0.982, 12.38], [0.934, 4.253, 6.034], [0.792, 3.686, 12.744], [4.21, 3.451, 8.826], [7.42, 1.903, 9.537], [7.343, 6.13, 10.296], [1.021, 9.337, 9.151], [-0.05, 0.507, 17.777], [0.987, 2.714, 5.412], [4.484, 3.452, 10.46], [1.383, 4.032, 7.563], [1.86, 5.415, 5.401], [4.829, 0.07, 7.689], [0.905, 3.171, 10.119], [8.739, 1.476, 10.314], [2.594, 0.757, 6.485], [7.766, 3.491, 6.481], [6.157, 1.534, 10.482], [0.278, 0.039, 5.605], [2.464, 6.873, 5.871], [7.434, 8.158, 13.354], [0.528, 1.597, 7.794], [0.141, 7.04, 10.7], [1.073, 1.298, 6.264], [6.783, 5.455, 17.752], [4.387, 7.108, 19.608], [3.774, 7.2, 16.014], [1.871, 8.929, 22.759], [0.401, 8.932, 21.365], [4.345, 3.756, 19.506], [8.372, 8.94, 21.158], [1.873, 1.927, 22.758], [8.536, 8.965, 18.773], [10.123, 9.415, 17.458], [9.669, 0.284, 19.4], [0.726, 10.68, 23.179], [9.6, 5.027, 17.368], [1.872, 5.425, 22.756], [9.789, 3.678, 21.643], [2.0, 8.023, 15.91], [7.126, 5.431, 22.743], [3.17, 7.178, 23.128], [4.535, 7.18, 21.653], [3.049, 2.11, 19.086], [3.169, 10.678, 23.134], [5.423, 7.566, 14.932], [3.97, 0.247, 19.378], [9.588, 3.603, 19.539], [8.372, 1.93, 21.161], [9.852, 8.984, 13.987], [0.404, 5.428, 21.36], [4.533, 10.679, 21.655], [2.924, 5.601, 19.105], [7.325, 8.728, 17.283], [7.067, 10.47, 19.069], [7.075, 3.556, 19.309], [3.118, 8.933, 21.173], [3.127, 5.787, 14.686], [9.099, 7.136, 19.432], [6.486, 1.824, 17.504], [1.974, 7.313, 18.794], [5.648, 8.93, 21.359], [4.536, 3.678, 21.652], [0.218, 3.511, 17.75], [1.4, 1.217, 18.295], [5.65, 1.928, 21.366], [1.484, 3.511, 16.176], [9.791, 7.18, 21.641], [3.357, 8.699, 19.067], [8.423, 7.183, 23.111], [5.98, 10.677, 23.177], [7.125, 8.931, 22.744], [8.376, 5.431, 21.158], [0.834, 9.417, 15.198], [0.725, 3.68, 23.179], [8.421, 10.682, 23.121], [3.122, 1.926, 21.172], [9.422, 1.842, 17.533], [5.674, 3.702, 17.781], [5.471, 4.059, 15.783], [7.127, 1.928, 22.749], [9.787, 10.682, 21.646], [3.17, 3.675, 23.128], [5.94, 10.233, 17.14], [7.967, 1.788, 19.057], [5.65, 5.431, 21.358], [5.98, 3.683, 23.174], [0.728, 7.177, 23.174], [4.463, 8.67, 17.419], [8.42, 3.681, 23.114], [8.341, 5.268, 18.958], [3.122, 5.425, 21.172], [3.511, 4.052, 15.555], [0.404, 1.93, 21.364], [5.982, 7.181, 23.172], [3.748, 5.554, 17.262], [2.297, 10.412, 14.393], [2.199, 1.47, 12.047], [4.485, 0.596, 14.126], [7.434, 5.721, 15.361], [6.39, 10.104, 15.071], [3.722, 2.693, 17.298], [3.295, 2.395, 14.502], [2.447, 1.411, 15.992], [0.523, 5.65, 14.57], [3.797, 5.847, 11.87], [4.221, 0.423, 16.149], [1.774, 3.906, 18.997], [9.458, 2.435, 14.029], [5.502, 9.033, 10.516]]}, "run_times": ["melt and quench of 2 cells with the learned potential PET-MAD, 64 runs (158 atoms): 2,250 to 5,019 s each on 4 vCPUs (AMD EPYC, Intel Xeon).", "r²SCAN relaxation, 125 runs (158 atoms): 89 to 966 s each on 16 vCPUs (AMD EPYC, Intel Xeon).", "HSE06 single point, 4 runs (158 atoms): 521 to 695 s each on 16 vCPUs (AMD EPYC, Intel Xeon)."]}